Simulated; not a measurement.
{"formula": "CsLi(NH2)2", "space_group": "P6_222", "property": "second-order optical susceptibility", "method": {"name": "the symmetry of the structure as r²SCAN relaxed it, within 0.03 Å", "program": "dft", "known_error": "It is exact for that structure, but the relaxation can lose a weak distortion, and can't find one that the starting structure's symmetry forbids."}, "notes": ["It is zero at low frequency, since the point group allows only d₁₄ = −d₂₅, which Kleinman's symmetry forbids there. At higher frequencies d₁₄ needn't be zero.", "The remaining notes are on the crystal's structure and ground state.", "The gap in r²SCAN is typically 20 to 30% too narrow, by our tests."], "structure": {"cell": {"a": 6.319, "c": 8.3}, "sites": [["Cs", "3c", 0.5, 0, 0], ["Li", "3b", 0, 0, 0.5], ["N", "6i", 0.1439, 0.2878, 0], ["H", "12k", 0.0957, 0.4039, 0.052]], "relaxed_in": "r²SCAN", "starting_structure": "a calculated one from the Materials Project"}, "values": {"powder_d_pm_per_V": 0.0, "largest_d_with_pump_and_harmonic_polarised_alike_pm_per_V": 0.0}, "ground_state": {"method": "r²SCAN", "program": "dft", "energy_above_hull_meV_per_atom": 0, "magnetic_order": "none"}}